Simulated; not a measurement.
{"title": "The residual resistivity of amorphous Ta45Al30C25", "composition, at.%": {"Ta": 45.0, "Al": 30.0, "C": 25.0}, "series": ["The residual resistivity of amorphous Ta–Al–C with Ta:Al about 3:2", "The residual resistivity of amorphous Ta–Al–C with about 25 at.% C"], "method": "The Kubo–Greenwood formula, summed by our own script on the levels and velocities of plane-wave PAW DFT in VASP 6.6.1, in r²SCAN, PBEsol and LDA, all on structures that PBEsol relaxed at 520 eV on 2×2×2 k-points. Each method has one self-consistent run on each cell, on 8 other inequivalent k-points, at 400 eV, with a Gaussian smearing of 0.1 eV and the PBE PAW datasets C, Al and Ta. The runs have no spin, and no moments were tried. A periodic cell conducts perfectly by itself, so each one's conductivity, as a mean over directions, was summed with an added scattering rate η of 0.1 to 0.5 eV (a Lorentzian's half width), and fitted to 1/(ρ + aη) + cη. The result is the cells' mean ρ, and the extrapolation is our own. The atoms are at rest, so it leaves out phonons, as well as grain boundaries, surfaces, spin–orbit coupling and localisation beyond the cell.", "structures found by": "Three glasses of 140 atoms in a cube were quenched on the learned potential PET-MAD-XS, which has no spin, with every mass set to 40 u. Each random packing was held at 4200 K for 4 ps, cooled to 1260 K at a fixed volume, in 20 ps, and then further at zero pressure. The learned potential PET-MAD relaxed its atoms, and PBEsol then relaxed those and its volume. That is a far faster quench than any real one, and a deposited film may be less dense, differently ordered, partly crystalline or of several phases.", "our tests": "We haven't tested the size of the glass's cell, or the speed of its quench.", "lab check": "This method missed its lab check on glasses. r²SCAN (or PBEsol, for one with moments) was off by a factor of 1.5 on average, where our limit for passing is 1.35, against the measured resistivities of 14 amorphous alloys of transition metals with Si, Al or N. It was too low for 12 of them, and sevenfold too low for the richest in Si. It also put two of Ti with Si in the wrong order, among three pairs that differ only in composition. All were of two elements, only one had N, and none had Cu, Ru, Rh, Ir, B, C, O or two transition metals.", "results": {"r²SCAN": {"the residual resistivity, in µΩ·cm": 209, "the same from each cell alone, µΩ·cm": [183, 215, 228], "the same from η of 0.2 to 0.6 eV, µΩ·cm": 208, "states at the Fermi level, per eV and atom": 0.39}, "PBEsol": {"the residual resistivity, in µΩ·cm": 200, "the same from each cell alone, µΩ·cm": [178, 206, 216], "the same from η of 0.2 to 0.6 eV, µΩ·cm": 199, "states at the Fermi level, per eV and atom": 0.42}, "LDA": {"the residual resistivity, in µΩ·cm": 199, "the same from each cell alone, µΩ·cm": [177, 205, 214], "the same from η of 0.2 to 0.6 eV, µΩ·cm": 198, "states at the Fermi level, per eV and atom": 0.43}}, "the methods' range, as % of their mean": 5, "each element's rough share of the states at the Fermi level within the atoms' spheres, in r²SCAN, %": {"Ta": 89, "Al": 5, "C": 6}, "the relaxed cells, in PBEsol": {"density, g/cm³": 10.8, "shortest and typical distance from an atom of the first element to the nearest of the second, Å": {"C–C": [1.47, 2.95], "C–Al": [1.91, 2.11], "C–Ta": [2.01, 2.13], "Al–Al": [2.49, 2.68], "Al–Ta": [2.55, 2.71], "Ta–Ta": [2.65, 2.86]}}, "the first cell": {"vectors, Å": [[12.588, 0.0, 0.0], [0.0, 12.588, 0.0], [0.0, 0.0, 12.588]], "atoms, Å": [["C", 4.22, 8.84, 9.3], ["C", 9.37, 4.52, 8.94], ["C", 5.5, 0.58, 1.3], ["C", 1.46, 5.37, 4.41], ["C", 5.25, 3.35, 3.74], ["C", 0.75, 1.11, 9.83], ["C", 0.66, 4.1, 10.26], ["C", 3.01, 12.25, 7.47], ["C", 1.12, 10.56, 9.34], ["C", 7.54, 2.08, 8.16], ["C", 12.42, 2.16, 1.13], ["C", 0.74, 12.41, 3.41], ["C", 9.92, 12.18, 12.22], ["C", 5.37, 6.36, 4.23], ["C", 4.17, 6.98, 1.43], ["C", 10.45, 9.58, 6.6], ["C", 9.74, 4.87, 12.04], ["C", 3.28, 2.53, 8.36], ["C", 5.58, 12.01, 10.32], ["C", 0.45, 5.03, 1.54], ["C", 8.33, 11.74, 7.35], ["C", 10.75, 2.33, 11.23], ["C", 2.79, 8.36, 4.41], ["C", 4.26, 10.23, 2.38], ["C", 6.97, 6.73, 9.56], ["C", 4.54, 2.99, 12.28], ["C", 2.69, 1.36, 1.62], ["C", 1.21, 8.17, 2.14], ["C", 0.23, 11.5, 12.15], ["C", 4.9, 6.48, 6.95], ["C", 0.7, 1.67, 6.84], ["C", 11.11, 6.34, 8.85], ["C", 7.72, 8.43, 7.0], ["C", 6.39, 8.57, 12.22], ["C", 11.5, 12.27, 7.12], ["Al", 10.27, 7.14, 3.09], ["Al", 4.53, 11.56, 4.04], ["Al", 11.99, 9.24, 2.51], ["Al", 2.3, 11.38, 5.7], ["Al", 8.29, 5.59, 5.16], ["Al", 7.22, 12.2, 4.02], ["Al", 8.26, 0.56, 11.5], ["Al", 7.43, 4.51, 2.11], ["Al", 7.34, 7.09, 3.11], ["Al", 5.53, 10.58, 8.91], ["Al", 6.37, 3.88, 12.41], ["Al", 10.81, 6.1, 5.36], ["Al", 3.09, 3.64, 4.35], ["Al", 11.25, 1.77, 7.31], ["Al", 2.5, 7.37, 0.19], ["Al", 9.46, 0.85, 3.63], ["Al", 3.33, 4.4, 7.38], ["Al", 7.84, 8.97, 1.07], ["Al", 9.46, 9.86, 3.28], ["Al", 6.12, 11.29, 1.65], ["Al", 9.15, 6.37, 0.56], ["Al", 0.27, 7.52, 11.35], ["Al", 5.06, 12.4, 6.89], ["Al", 3.15, 5.91, 10.35], ["Al", 10.53, 8.52, 12.42], ["Al", 6.88, 9.61, 3.85], ["Al", 12.05, 1.93, 3.17], ["Al", 12.33, 10.05, 10.83], ["Al", 7.6, 3.02, 4.38], ["Al", 0.02, 0.28, 5.36], ["Al", 11.24, 10.98, 0.61], ["Al", 0.85, 8.56, 8.8], ["Al", 4.12, 11.17, 11.36], ["Al", 10.18, 3.27, 5.26], ["Al", 9.87, 12.4, 8.6], ["Al", 4.27, 9.35, 5.88], ["Al", 6.8, 2.86, 9.93], ["Al", 9.65, 3.35, 2.62], ["Al", 8.91, 3.05, 12.23], ["Al", 11.98, 9.8, 5.13], ["Al", 2.87, 1.74, 12.18], ["Al", 10.57, 8.11, 9.76], ["Ta", 6.83, 10.51, 6.39], ["Ta", 4.1, 3.34, 10.15], ["Ta", 12.24, 6.95, 1.27], ["Ta", 8.09, 3.92, 7.32], ["Ta", 2.2, 6.01, 2.43], ["Ta", 0.87, 0.27, 1.19], ["Ta", 9.46, 2.36, 9.39], ["Ta", 0.67, 5.91, 9.18], ["Ta", 0.94, 5.55, 6.48], ["Ta", 3.95, 0.58, 9.27], ["Ta", 1.13, 2.87, 8.58], ["Ta", 9.13, 8.34, 5.45], ["Ta", 3.66, 12.06, 1.28], ["Ta", 11.42, 11.71, 3.16], ["Ta", 2.17, 10.09, 3.22], ["Ta", 1.2, 5.04, 12.1], ["Ta", 11.45, 0.19, 10.87], ["Ta", 5.43, 2.48, 7.57], ["Ta", 11.04, 4.57, 7.54], ["Ta", 0.48, 3.08, 5.37], ["Ta", 5.21, 7.5, 10.73], ["Ta", 1.75, 12.08, 10.88], ["Ta", 7.41, 1.41, 1.61], ["Ta", 5.51, 1.12, 11.78], ["Ta", 3.9, 4.97, 0.16], ["Ta", 8.02, 8.09, 10.87], ["Ta", 10.5, 1.22, 0.86], ["Ta", 3.32, 6.45, 5.2], ["Ta", 1.63, 8.74, 6.22], ["Ta", 9.99, 11.52, 5.82], ["Ta", 5.98, 8.11, 8.2], ["Ta", 2.47, 0.9, 3.71], ["Ta", 2.64, 9.01, 10.75], ["Ta", 2.85, 1.5, 6.52], ["Ta", 12.07, 4.85, 3.43], ["Ta", 11.06, 4.5, 10.37], ["Ta", 8.88, 9.77, 8.15], ["Ta", 6.77, 10.6, 11.55], ["Ta", 4.85, 5.17, 2.7], ["Ta", 11.33, 4.04, 0.68], ["Ta", 6.34, 7.53, 5.63], ["Ta", 6.3, 6.69, 0.69], ["Ta", 0.53, 7.42, 4.18], ["Ta", 4.54, 2.38, 1.85], ["Ta", 4.56, 8.15, 3.21], ["Ta", 0.34, 2.4, 11.49], ["Ta", 1.55, 3.18, 1.78], ["Ta", 7.16, 0.16, 8.98], ["Ta", 5.75, 5.27, 8.53], ["Ta", 4.51, 9.13, 0.5], ["Ta", 8.72, 6.66, 8.17], ["Ta", 0.9, 12.51, 8.12], ["Ta", 8.71, 11.55, 1.29], ["Ta", 5.37, 1.56, 4.8], ["Ta", 8.16, 5.16, 10.62], ["Ta", 11.49, 7.74, 7.19], ["Ta", 2.94, 10.28, 8.21], ["Ta", 1.25, 9.85, 0.54], ["Ta", 3.19, 7.22, 8.05], ["Ta", 11.64, 10.43, 8.23], ["Ta", 9.54, 10.59, 10.87], ["Ta", 7.93, 1.04, 6.31], ["Ta", 5.54, 4.63, 5.54]]}, "notes_on_the_results": {"doubts": ["Up to 2 of a cell's light atoms ended within 1.6 Å of another, and so are bonded to each other."]}, "run_times": ["melting and quenching, on the learned potential PET-MAD-XS, 3 runs (140 atoms): 1,306 to 1,323 s each on 4 vCPUs (AMD EPYC).", "relaxations with the learned potential PET-MAD, and not DFT, 3 runs (140 atoms): 29 to 51 s each on 4 vCPUs (AMD EPYC).", "PBEsol relaxation, in VASP, 5 runs (140 atoms): 430 to 2,010 s each on 32 vCPUs (AMD EPYC, Intel Xeon).", "r²SCAN single point with optical matrix elements, in VASP, 3 runs (140 atoms): 561 to 1,225 s each on 32 vCPUs (AMD EPYC, Intel Xeon).", "PBEsol single point with optical matrix elements, in VASP, 3 runs (140 atoms): 296 to 564 s each on 32 vCPUs (AMD EPYC).", "LDA single point with optical matrix elements, in VASP, 3 runs (140 atoms): 491 to 562 s each on 32 vCPUs (AMD EPYC, Intel Xeon)."]}